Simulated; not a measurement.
{"formula": "TiSiTe6", "space_group": "C2/m", "property": "spin–orbit splittings at the band edges", "method": {"name": "r²SCAN with spin–orbit coupling", "program": "dft", "known_error": "In our tests on 11 semiconductors with no atom heavier than tellurium, r²SCAN's split-off energies were typically 5% under the measured ones (in Carrier and Wei, arXiv:cond-mat/0403409), while its gaps are usually too narrow, and its spin splittings have had only one test against measurement (Sakano et al., arXiv:1205.3005)."}, "notes": ["The bands, and so the gap, were made self-consistent with spin–orbit coupling, with no atom moved.", "The crystal has an inversion, which with time reversal keeps every level twofold, so no band's spins are split.", "Coordinates of k are in the reciprocal axes of the conventional cell."], "caution": "Some of these results are doubtful; see the notes after them.", "structure": {"cell": {"a": 14.241, "b": 3.902, "c": 17.436, "beta": 104.53}, "sites": [["Ti", "4i", 0.2327, 0, 0.2626], ["Si", "4i", 0.222, 0, 0.4077], ["Te", "4i", 0.0863, 0, 0.1183], ["Te", "4i", 0.1317, 0, 0.6505], ["Te", "4i", 0.1859, 0, 0.8187], ["Te", "4i", 0.3461, 0, 0.98], ["Te", "4i", 0.3696, 0, 0.5359], ["Te", "4i", 0.4182, 0, 0.7425]], "relaxed_in": "r²SCAN+rVV10", "starting_structure": "a guess, made by putting other elements into another crystal's structure, and relaxing or resizing it with learned potentials"}, "values": {"r²SCAN_gap_without_the_coupling_eV": 0.39, "r²SCAN_gap_with_the_coupling_eV": 0.33, "valence_top_at": "zone-boundary point k = (0, 0, 0.5)", "conduction_bottom_at": "near k = (1, 0.18, −0.5)", "valence_spin_splitting_meV": 0, "valence_spin_splitting_coefficient_α_eV_Å": 0, "conduction_spin_splitting_meV": 0, "conduction_spin_splitting_coefficient_α_eV_Å": 0}, "ground_state": {"method": "r²SCAN+rVV10", "program": "dft", "energy_above_hull_meV_per_atom": 28, "magnetic_order": "none"}, "notes_on_the_results": {"notes": ["In so narrow a gap the coupling may have inverted the bands, which this calculation doesn't check.", "Without the coupling, neither edge is a threefold level that lies clear of the other bands, so no split-off energy is given.", "The remaining notes are on the crystal's structure and ground state.", "In r²SCAN+rVV10, a gap as narrow as this crystal's is often half the real one, or less."]}, "run_times": {"this_property": ["r²SCAN single point (16 atoms, 24 k-points): 13 s on 4 vCPUs (AMD EPYC).", "r²SCAN single point (16 atoms, 90 k-points): 13 s on 16 vCPUs (AMD EPYC).", "r²SCAN single point with band energies, 3 runs (16 atoms, 60 k-points): from 17 s (bands at 56 k-points) to 24 s (bands at 67 k-points) on 16 vCPUs (AMD EPYC), summing to 63 s.", "r²SCAN+SOC single point with band energies (16 atoms, 40 k-points, with a search for the band edges over many further k-points): 49 s on 16 vCPUs (AMD EPYC).", "Together these used 34 vCPU-minutes."]}}